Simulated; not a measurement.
{"formula": "WAlGe", "space_group": "F222", "property": "electric field gradients and quadrupole couplings", "method": {"name": "r²SCAN", "program": "dft", "known_error": "In our tests on 74 crystals, 83 quadrupole couplings of various elements lay typically 10% from the measured ones, and within 25% four times in five, though small ones can be far off."}, "notes": ["The gradients are for atoms at rest. Vzz is the tensor's principal value of largest size. A coupling is the size of eQVzz/h, for the isotope's tabulated quadrupole moment Q (Stone, IAEA, INDC(NDS)-0833, 2021). A site's number counts its element's sites in the structure's order.", "Spin–orbit coupling is left out, which can move the gradients at and beside W. In our tests it moved some heavy elements' by next to nothing, and Bi's in Bi₂Se₃ by over half.", "We haven't compared a gradient at W1 and W2 with measurement, so the known error doesn't cover it."], "caution": "Some of these results are doubtful; see the notes after them.", "structure": {"cell": {"a": 4.829, "b": 8.436, "c": 8.824}, "sites": [["W", "4a", 0, 0, 0], ["W", "4c", 0.25, 0.25, 0.25], ["Al", "8f", 0, 0.3373, 0], ["Ge", "8i", 0.25, 0.5893, 0.25]], "relaxed_in": "r²SCAN", "starting_structure": "a calculated one from the Alexandria database"}, "values": {"sites": {"W1": {"Vzz_1e21_V_per_m2": -16.8, "asymmetry": 0.36}, "W2": {"Vzz_1e21_V_per_m2": 15.5, "asymmetry": 0.28}, "Al": {"Vzz_1e21_V_per_m2": -2.75, "asymmetry": 0.36, "Vzz_axis": "at 75° to its shortest bond (to Ge)", "isotope": "27Al", "quadrupole_coupling_size_MHz": 9.74, "highest_NQR_line_MHz": 2.85}, "Ge": {"Vzz_1e21_V_per_m2": -7.03, "asymmetry": 0.82, "isotope": "73Ge", "quadrupole_coupling_size_MHz": 33.3, "highest_NQR_line_MHz": 5.24}}}, "ground_state": {"method": "r²SCAN", "program": "dft", "energy_above_hull_meV_per_atom": 57, "magnetic_order": "none"}, "notes_on_the_results": {"notes": ["By Löwdin's projections, Al's p orbital along the axis of Vzz holds 0.84 electrons, and the two across it 0.68 each on average. These counts move charge from anions to cations, so they compare only between sites with like neighbours, and to about 0.03 electron. In our tests an imbalance of under 0.2 electron followed the gradient poorly.", "At W1, W2 and Ge, a coarser mesh of k-points may change the gradient by up to a quarter, or by 0.04 × 10²¹ V/m² where it is small.", "Where the asymmetry is near 1, Vzz's sign and axis say little.", "The remaining notes are on the crystal's structure and ground state.", "Another structure of this formula, one built by analogy with a form of MoAlGe, in space group P3_212, lies 37 meV per atom below the crystal."]}, "run_times": {"this_property": ["r²SCAN single point with electric field gradients (6 atoms, 17×17×17 k-mesh): 24 s on 16 vCPUs (AMD EPYC).", "r²SCAN single point with electric field gradients (6 atoms, 13×13×13 k-mesh): 33 s on 4 vCPUs (AMD EPYC).", "r²SCAN single point (6 atoms, 10×10×10 k-mesh): 24 s on 4 vCPUs (AMD EPYC).", "Together these used 10 vCPU-minutes."]}}